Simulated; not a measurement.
{"formula": "Sr3V2O3S4", "space_group": "P6_3", "property": "dielectric response", "method": {"name": "r²SCAN+U (U = 1 eV on V) finite displacements for the vibrations and the Born charges, by forces and Berry phases, and HSE06 perturbation theory for the electronic permittivity, at 0 K, in its magnetic order", "program": "dft", "known_error": "In our tests of this method on magnetic insulators in which HSE06 gave a value, most of them with a U, the electronic permittivity was typically 5% from the measured one (12 crystals, whose mean errors reached 10%), and the static one typically 7% (15, many measured at room temperature, whose mean errors reached 21%)."}, "notes": ["Perturbation theory here doesn't take r²SCAN with spin, so the electronic permittivity is HSE06's, on the same structure.", "The indices and the reflectance, at normal incidence, hold well below the gap and above the vibrations, and the polarisability is by Clausius and Mossotti's relation. A single permittivity is a mean over directions, and the single index and the reflectance follow from the mean electronic permittivity. The principal indices are listed lowest first, and the birefringence is their spread.", "Tensors have x along a and y in the plane of a and b.", "The listed frequencies are harmonic, at Γ and transverse, with each degenerate set given once. Stability away from Γ wasn't calculated.", "The static permittivity is for a cell that keeps its shape, so it leaves out any part from a piezoelectric strain.", "The remaining notes are on the crystal's structure and ground state.", "r²SCAN can choose the wrong magnetic order, or give one to a crystal that really has none."], "caution": "Some of these results are doubtful; see the notes after them.", "structure": {"cell": {"a": 9.676, "c": 5.894}, "sites": [["Sr", "6c", 0.0643, 0.378, 0], ["V", "2a", 0, 0, 0.2733], ["V", "2b", "1/3", "2/3", 0.6319], ["O", "6c", 0.1491, 0.6109, 0.7332], ["S", "2b", "1/3", "2/3", 0.256], ["S", "6c", 0.0357, 0.2198, 0.5238]], "relaxed_in": "r²SCAN", "starting_structure": "a guess, made by putting other elements into another crystal's structure, and relaxing or resizing it with learned potentials"}, "values": {"static_permittivity": 13.4, "electronic_permittivity": 4.67, "ionic_permittivity": 8.78, "refractive_index": 2.16, "principal_refractive_indices": [2.047, 2.051, 2.366], "birefringence": 0.319, "reflectance_below_the_gap": 0.135, "electronic_polarisability_Å3_per_formula_unit": 31.5, "static_permittivity_tensor": [[19.6, 0.2, 0.4], [0.2, 10.4, 0], [0.4, 0, 10.3]], "electronic_permittivity_tensor": [[5.6, 0.02, 0.04], [0.02, 4.2, -0.01], [0.04, -0.01, 4.2]], "born_charges_e": [{"site": "Sr1", "mean": 2.68, "tensor": [[2.55, -0.07, -0.03], [-0.3, 2.79, -0.59], [-0.23, -0.49, 2.71]]}, {"site": "Sr2", "mean": 2.68, "tensor": [[2.56, 0.05, 0.07], [0.34, 2.25, 0.2], [-0.16, 0.27, 3.23]]}, {"site": "Sr3", "mean": 2.68, "tensor": [[2.55, 0.02, -0.04], [-0.04, 3.2, 0.29], [0.36, 0.31, 2.3]]}, {"site": "Sr4", "mean": 2.7, "tensor": [[2.59, 0, -0.07], [0.3, 2.79, -0.59], [0.21, -0.5, 2.71]]}, {"site": "Sr5", "mean": 2.68, "tensor": [[2.58, 0.04, 0.15], [-0.34, 2.25, 0.2], [0.14, 0.28, 3.22]]}, {"site": "Sr6", "mean": 2.7, "tensor": [[2.61, -0.04, -0.09], [0.03, 3.21, 0.28], [-0.36, 0.31, 2.29]]}, {"site": "V1", "mean": 1.64, "tensor": [[1.3, 0.23, 0.59], [0.09, 1.94, -0.1], [0.21, -0.16, 1.69]]}, {"site": "V2", "mean": 3.46, "tensor": [[3.53, 0.01, 0.03], [0.01, 3.41, -0.05], [0, 0.02, 3.44]]}, {"site": "V3", "mean": 3.26, "tensor": [[6.8, 0.01, 0.03], [0.06, 1.44, 0.05], [0.15, 0.04, 1.53]]}, {"site": "V4", "mean": 3.45, "tensor": [[3.5, 0.01, 0.04], [-0.01, 3.43, -0.06], [0, 0.04, 3.43]]}, {"site": "O1", "mean": -2.01, "tensor": [[-1.54, -0.82, 0.41], [-0.53, -2.95, 0.34], [0.36, 0.2, -1.54]]}, {"site": "O2", "mean": -2.01, "tensor": [[-1.54, 0.8, 0.44], [0.58, -2.12, -0.66], [0.28, -0.81, -2.37]]}, {"site": "O3", "mean": -2.01, "tensor": [[-1.52, 0.01, -0.9], [-0.05, -1.67, 0.56], [-0.63, 0.42, -2.84]]}, {"site": "O4", "mean": -2.03, "tensor": [[-1.61, -0.75, -0.5], [-0.58, -2.11, -0.65], [-0.29, -0.81, -2.38]]}, {"site": "O5", "mean": -2.03, "tensor": [[-1.6, -0.01, 0.88], [0.04, -1.68, 0.57], [0.62, 0.42, -2.82]]}, {"site": "O6", "mean": -2.03, "tensor": [[-1.58, 0.73, -0.46], [0.53, -2.97, 0.33], [-0.35, 0.17, -1.53]]}, {"site": "S1", "mean": -1.88, "tensor": [[-2.69, 0, -0.02], [0, -1.49, -0.03], [0.01, 0.04, -1.47]]}, {"site": "S2", "mean": -2.01, "tensor": [[-2.63, 0.21, -0.08], [0.02, -1.63, 0.35], [-0.05, 0.45, -1.77]]}, {"site": "S3", "mean": -2.01, "tensor": [[-2.62, -0.18, -0.08], [-0.03, -2.09, -0.08], [-0.06, -0.1, -1.31]]}, {"site": "S4", "mean": -1.97, "tensor": [[-2.58, -0.12, -0.1], [-0.05, -1.38, -0.3], [-0.06, -0.26, -1.97]]}, {"site": "S5", "mean": -1.91, "tensor": [[-2.76, 0, -0.02], [0, -1.49, -0.03], [0, 0.05, -1.49]]}, {"site": "S6", "mean": -1.98, "tensor": [[-2.6, 0.06, -0.07], [0.04, -1.37, -0.29], [0.04, -0.24, -1.96]]}, {"site": "S7", "mean": -2.03, "tensor": [[-2.66, 0.13, -0.25], [0.08, -1.66, 0.35], [-0.18, 0.45, -1.77]]}, {"site": "S8", "mean": -2.03, "tensor": [[-2.65, -0.29, 0.07], [-0.19, -2.11, -0.1], [-0.02, -0.1, -1.33]]}], "infrared_active_frequencies_cm-1": [65, 69, 70, 70, 78, 79, 79, 90, 91, 101, 103, 105, 106, 109, 109, 116, 131, 134, 144, 146, 146, 148, 149, 162, 166, 167, 172, 174, 181, 182, 192, 194, 208, 209, 223, 224, 227, 228, 229, 240, 241, 253, 253, 256, 268, 269, 278, 278, 281, 281, 281, 294, 310, 315, 318, 371, 385, 388, 388, 404, 404, 470, 473, 827, 828, 845, 847, 849, 852], "permittivity_that_each_adds": [0.05, 0.07, 0.73, 0.64, 0.0, 0.23, 0.0, 0.03, 0.03, 0.13, 0.16, 0.01, 0.03, 0.71, 0.44, 0.01, 0.74, 0.82, 0.01, 0.0, 0.01, 0.36, 0.37, 0.01, 0.02, 0.01, 0.23, 0.25, 0.02, 0.0, 0.07, 0.04, 0.01, 0.13, 0.76, 0.51, 0.01, 0.03, 0.03, 0.01, 0.01, 0.0, 0.02, 0.03, 0.0, 0.0, 0.05, 0.04, 0.0, 0.0, 0.0, 0.03, 0.0, 0.21, 0.19, 0.01, 0.0, 0.0, 0.0, 0.01, 0.01, 0.15, 0.0, 0.11, 0.11, 0.04, 0.0, 0.0, 0.0], "other_optical_frequencies_cm-1": [], "highest_polar_longitudinal_frequency_cm-1": 862}, "ground_state": {"method": "r²SCAN", "program": "dft", "energy_above_hull_meV_per_atom": 0, "magnetic_order": "ferromagnetic", "kind_of_order_is_decided_in_this_method": false}, "notes_on_the_results": {"notes": ["In r²SCAN the gap is under 0.3 eV, so the crystal was relaxed again in r²SCAN+U, with a U of 1 eV on V. These results are for that crystal, and the structure that is given is the one from which it began. The new cell is 0.4% larger, with the space group P1, and its gap on the k-mesh is 0.98 eV. Any axes, sites and symmetries in these results are that group's.", "Of the 8.78 that the ions add to the mean permittivity, 0.82 comes from the vibration at 134 cm⁻¹ (kinetic energy 48% S, 25% Sr and 21% V), 0.76 from that at 223 cm⁻¹ (61% S and 31% V) and 0.74 from that at 131 cm⁻¹ (48% S, 25% Sr and 23% V). The lowest vibration that adds 0.1 or more is at 70 cm⁻¹ (60% Sr, 21% S and 12% V), and adds 0.73. The polar vibrations' mean frequency, weighted by what each adds and taken over inverse squares, is 116 cm⁻¹.", "The lowest optical vibration's kinetic energy is 38% Sr, 27% O, 19% V and 16% S, and the highest one's 91% O.", "Where the gap without exact exchange is narrow or closed, as it is here, HSE06's electronic permittivity can be far off.", "For comparison, the crystal was relaxed again and calculated wholly in PBEsol, with a U of 2.4 eV on V. Against the new cell's, its volume there is 3.1% smaller. Its gap on the k-mesh is then 0.94 eV. That gives a mean electronic permittivity of 5.73 and a static one of 14.5, with the lowest vibration at 63 cm⁻¹. That relaxation, and any run in PBEsol with phonons or Berry phases, count in this record's times, but not in its values.", "The remaining notes are on the crystal's structure and ground state.", "The magnetic order is undecided, since the lowest states are too close to rank with confidence.", "A distortion to a lower symmetry shifts atoms by up to 0.01 Å, which is averaged out in the structure that is given.", "Without a U, the gap in r²SCAN of a compound with moments on an open d shell can be several times too narrow."]}, "run_times": {"this_property": ["r²SCAN+U single point, 4 runs (24 atoms, 24 k-points, spin-polarised): 13 to 51 s each on 16 vCPUs, summing to 2.5 min.", "r²SCAN+U single point, 2 runs (24 atoms, 12 k-points, spin-polarised, light settings): 37 to 60 s each on 4 vCPUs (Intel Xeon).", "r²SCAN+U search for the lowest filling of the orbitals, 3 runs (24 atoms, spin-polarised, light settings): from 85 s to 9.7 min (both of those: 8 k-points) on 4 vCPUs (Intel Xeon), summing to 20 min.", "r²SCAN+U relaxation, 3 runs (24 atoms, spin-polarised): from 2.1 min (96 k-points, 2 steps) to 2.5 min (45 k-points, 7 steps) on 16 vCPUs (Intel Xeon), summing to 6.8 min.", "r²SCAN+U single point with band energies, 3 runs (24 atoms, 96 k-points, spin-polarised): from 58 s (bands at 30 k-points) to 1.7 min (bands at 46 k-points) on 16 vCPUs, summing to 4.1 min.", "r²SCAN+U finite-difference Γ-point phonons with their ground state (24 atoms, 60 k-points, spin-polarised): 2.5 h on 16 vCPUs (Intel Xeon).", "r²SCAN+U single point with Berry-phase polarisation, 145 runs (24 atoms, 112 k-points, spin-polarised): 63 s to 5.9 min each on 16 vCPUs, summing to 6.6 h.", "HSE06 single point (24 atoms, 24 k-points, spin-polarised): 38 min on 16 vCPUs (AMD EPYC).", "HSE06 DFPT permittivity and Born charges with their ground state (24 atoms, 24 k-points, further k-points of its own for the field's response, spin-polarised): 79 min on 32 vCPUs (Intel Xeon).", "PBEsol+U single point, 3 runs (24 atoms, spin-polarised): from 43 s (24 k-points) to 77 s (96 k-points) on 16 vCPUs (Intel Xeon), summing to 2.8 min.", "PBEsol+U single point, 2 runs (24 atoms, 12 k-points, spin-polarised, light settings): 18 to 33 s each on 4 vCPUs (Intel Xeon).", "PBEsol+U search for the lowest filling of the orbitals, 2 runs (24 atoms, 8 k-points, spin-polarised, light settings): 58 s to 4.3 min each on 4 vCPUs (Intel Xeon).", "PBEsol+U relaxation, 2 runs (24 atoms, spin-polarised): 2.0 min (45 k-points, 7 steps) and 2.7 min (96 k-points, 2 steps) on 16 vCPUs (Intel Xeon).", "PBEsol+U single point with band energies, 3 runs (24 atoms, 96 k-points, spin-polarised): from 78 s (bands at 30 k-points) to 2.5 min (bands at 187 k-points) on 16 vCPUs (Intel Xeon), summing to 5.4 min.", "PBEsol+U DFPT Γ-point phonons, permittivity and Born charges with their ground state (24 atoms, 60 k-points, 360-point k-mesh for the field's response in a reduced basis, spin-polarised): 40 min on 32 vCPUs (AMD EPYC).", "Together these used 228 vCPU-hours."]}}